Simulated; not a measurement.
{"formula": "Sr4N2Br", "space_group": "R-3m", "property": "Bader charges", "method": {"name": "r²SCAN+rVV10, with Bader's analysis of the density", "program": "our DFT code", "known_error": "In our tests on over 100 crystals, our DFT code's and VASP's mean charges of an element differed by 0.01 e in the median, and by about 0.3 e at most, in perchlorates, where our DFT code's match a calculation with all the electrons."}, "notes": ["Sites are numbered by element in the order of the structure's list, and are given only where an element's atoms differ by 0.05 e or more.", "A Bader charge is not an oxidation state: in a salt it's usually smaller, and in an alloy it also counts how the atoms share the space.", "Our own script averages the atoms' charges, and gives any maximum of the density on a bond between two like atoms of a non-metal or metalloid to those atoms.", "Electrons between the atoms, as in an electride, count as an atom's unless the density has a maximum there."], "values": {"mean_charges_e": {"Sr": 1.22, "N": -2.01, "Br": -0.84}, "charges_of_unlike_sites_e": {"Sr1": 1.01, "Sr2": 1.42}, "mean_basin_volumes_Å3": {"Sr": 26.2, "N": 22.7, "Br": 35.2}}, "structure": {"cell": {"a": 3.871, "c": 42.903}, "sites": [["Sr", "6c", 0, 0, 0.117], ["Sr", "6c", 0, 0, 0.2791], ["N", "6c", 0, 0, 0.4187], ["Br", "3a", 0, 0, 0]], "relaxed_in": "r²SCAN+rVV10", "starting_structure": "a calculated one from the Alexandria database"}, "ground_state": {"method": "r²SCAN+rVV10", "program": "our DFT code", "energy_above_hull_meV_per_atom": 4, "magnetic_order": "none"}, "run_times": {"this_property": ["Our DFT code, r²SCAN+rVV10 single point with Bader charges (7 atoms, 675 k-points): 9 s on 4 vCPUs (AMD EPYC)."]}}